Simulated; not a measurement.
{"material": "LaLuO₃/BaZrO₃ on LaLuO₃(001)", "family": "junctions of perovskite oxides", "design": {"substrate": "LaLuO3", "face": "001", "first": "LaLuO3", "second": "BaZrO3"}, "junction": "LaLuO₃/BaZrO₃ on LaLuO₃(001)", "structure": "perovskite", "substrate": "LaLuO₃", "face": "(001)", "method": {"program": "dft", "version": "0.2.0 for most permittivities and relaxations of superlattices", "settings": "PAW at 520 eV. Each layer is relaxed in r²SCAN as a strained bulk crystal. Its band edges are those of a dielectric-dependent hybrid, which is PBE0 with its share of exact exchange set once to the inverse of the layer's electronic permittivity in r²SCAN. r²SCAN adds the shifts from a finer k-mesh and from spin–orbit coupling. The potentials at the atoms of an r²SCAN superlattice line up the two layers, whose middles are held while the interfaces relax, and the barriers are the mean of its two interfaces'."}, "check_against_measurements": {"summary": "The barrier for holes was compared with five measured junctions (Schafranek et al., 2011; Treske et al., 2015; Baniecki et al., 2017; Kim et al., 2019; Hoffmann et al., 2026), which are too few for a verdict. Two of the five are photoemission values that their authors think 0.3 and 0.4 eV too small, and two more junctions were left out since laboratories disagree. Its mean error was 0.58 eV in a value, more than the measured values' mean size of 0.34 eV, and 0.43 eV in a change between two junctions, which beats predicting no change (0.73 eV) only through one of the five. Two barriers calculated as 1.1 eV were measured as 0.16 and 0.30 eV, and one calculated as −0.54 eV as 0.15 eV. HSE06, which hadn't been chosen beforehand, did better on the same five, with 0.37 eV in a value and 0.16 eV in a change. The barrier for electrons did worse than predicting no change, with a mean error of 1.2 eV on six junctions, whose values were derived from valence offsets and gaps, or from tunnelling fits that their authors call underestimates (Kim et al., 2017 and 2019; Cho et al., 2021). Alloys and the gaps are unchecked.", "properties": {"barrier for holes": {"bar": "missed, with too few cases, an error in a change of 0.43 eV, against a bar of 0.35 and 0.73 for predicting no change, and an error in a value of 0.58 eV, against a bar of 0.17", "least_change_taken_as_resolved": "0.75 eV"}}, "failed": {"barrier for electrons": "an error in a change of 0.83 eV, against a bar of 0.13 and 0.27 for predicting no change"}}, "warnings": "An alloy is one small ordered cell, the interfaces are undoped, and the atoms don't vibrate. Whether a layer could be grown, or would relax its strain, separate or take another structure, is untested. Each bulk layer keeps a centre of inversion, so a ferroelectric is calculated unpolarised. The superlattice's free planes can polarise. In five junctions with a titanate, barring their moves in the plane changed the r²SCAN line-up by up to 0.05 eV. Relaxed in the DFT code's r²SCAN, eleven alloys' lattice constants lay from 0.1% below to 0.8% above the interpolated ones, so an alloy's strains can be out by that much. Two B cations in equal amounts are in rock-salt order, whose gap may be far from a random alloy's. The layers share an AO plane at one interface and a BO₂ plane at the other, and the barriers are the mean of the two. Those planes leave no charge even where the cations' valences differ, so any electron gas is left out.", "definitions": "The barrier for electrons is the second layer's conduction edge less the first's, and that for holes is the first's valence edge less the second's. Of the four methods, the last is the result, and the only one that the check against measurements speaks of. The substrate only sets the lattice in the plane. Strain is positive under tension, against a lattice that in an alloy is interpolated linearly between calculated ones.", "barriers_from_the_first_layer_into_the_second_eV": {"r²SCAN": {"electrons": -1.453, "holes": 0.643}, "HSE06": {"electrons": -1.895, "holes": 0.393}, "dielectric-dependent hybrid": {"electrons": -1.899, "holes": 0.374}, "that hybrid with spin–orbit coupling": {"electrons": -1.932, "holes": 0.581}}, "calculated_alignment": "staggered (type II)", "layers": [{"material": "LaLuO₃", "is_an_ordered_model_of_an_alloy": false, "strains_along_the_cell_vectors_in_the_plane_percent": [0.0, 0.0], "principal_strains_in_the_plane_percent": [0.0, 0.0], "strain_along_the_growth_percent": 0.03, "mean_bonds_A": {"Lu–O": 2.211}, "warning": "The spin–orbit shift of a valence edge with Lu 4f in it is r²SCAN's, and is too large. In LaLuO₃ the DFT code gives 0.21 eV in r²SCAN, and 0.04 eV in the hybrid itself.", "mean_B_O_B_angles_degrees": {"in the plane": 143.3, "across the plane": 139.9}, "electronic_permittivity_r2scan": 4.36, "share_of_exact_exchange": 0.229, "orbitals_of_the_edges_r2scan": {"valence": {"O 2p": 0.685, "Lu 5p": 0.006, "Lu 4f": 0.269, "La 5p": 0.005, "La 5d": 0.026, "La 4f": 0.008}, "conduction": {"O 2p": 0.017, "Lu 5d": 0.306, "La 5d": 0.125, "La 4f": 0.551}}, "gap_eV": {"r²SCAN": 4.587, "HSE06": 6.241, "dielectric-dependent hybrid": 6.767, "that hybrid with spin–orbit coupling": 6.562}, "structure_before_relaxing_A": {"symbols": ["O", "O", "O", "O", "O", "O", "O", "O", "O", "O", "O", "O", "Lu", "Lu", "Lu", "Lu", "La", "La", "La", "La"], "cell": [[5.915, 0.0, 0.0], [0.0, 5.915, 0.0], [0.0, 0.0, 8.365]], "positions": [[1.330875, 1.626625, -0.209127], [4.288375, 1.330875, 0.209127], [1.626625, 4.584125, -0.209127], [4.584125, 4.288375, 0.209127], [0.295747, 0.0, 2.09125], [2.661753, 2.9575, 2.09125], [1.330875, 1.626625, 4.391627], [4.288375, 1.330875, 3.973373], [1.626625, 4.584125, 4.391627], [4.584125, 4.288375, 3.973373], [-0.295747, 0.0, 6.27375], [3.253247, 2.9575, 6.27375], [0.0, 0.0, 0.0], [2.9575, 2.9575, 0.0], [0.0, 0.0, 4.1825], [2.9575, 2.9575, 4.1825], [2.9575, 0.0, 2.09125], [0.0, 2.9575, 2.09125], [2.9575, 0.0, 6.27375], [0.0, 2.9575, 6.27375]]}, "structure_after_relaxing_A": {"symbols": ["O", "O", "O", "O", "O", "O", "O", "O", "O", "O", "O", "O", "Lu", "Lu", "Lu", "Lu", "La", "La", "La", "La"], "cell": [[5.915, 0.0, 0.0], [0.0, 5.915, 0.0], [0.0, 0.0, 8.367468]], "positions": [[1.164442, 1.797795, 7.836551], [4.121942, 1.159705, 0.530917], [1.793058, 4.755295, 7.836551], [4.750558, 4.117205, 0.530917], [0.707586, 0.289029, 2.091867], [2.249914, 3.246529, 2.091867], [1.164442, 1.797795, 4.714651], [4.121942, 1.159705, 3.652817], [1.793058, 4.755295, 4.714651], [4.750558, 4.117205, 3.652817], [5.207414, -0.289029, 6.275601], [3.665086, 2.668471, 6.275601], [0.0, 0.0, -0.0], [2.9575, 2.9575, -0.0], [0.0, 0.0, 4.183734], [2.9575, 2.9575, 4.183734], [3.028921, -0.263099, 2.091867], [-0.071421, 2.694401, 2.091867], [2.886079, 0.263099, 6.275601], [0.071421, 3.220599, 6.275601]]}}, {"material": "BaZrO₃", "is_an_ordered_model_of_an_alloy": false, "strains_along_the_cell_vectors_in_the_plane_percent": [-0.54, -0.54], "principal_strains_in_the_plane_percent": [-0.54, -0.54], "strain_along_the_growth_percent": 0.34, "mean_bonds_A": {"Zr–O": 2.1}, "mean_B_O_B_angles_degrees": {"in the plane": 173.2, "across the plane": 180.0}, "electronic_permittivity_r2scan": 4.49, "share_of_exact_exchange": 0.223, "orbitals_of_the_edges_r2scan": {"valence": {"O 2p": 0.998}, "conduction": {"Zr 4d": 0.997}}, "gap_eV": {"r²SCAN": 3.777, "HSE06": 4.739, "dielectric-dependent hybrid": 5.242, "that hybrid with spin–orbit coupling": 5.211}, "structure_before_relaxing_A": {"symbols": ["O", "O", "O", "O", "O", "O", "O", "O", "O", "O", "O", "O", "Zr", "Zr", "Zr", "Zr", "Ba", "Ba", "Ba", "Ba"], "cell": [[5.915, 0.0, 0.0], [0.0, 5.915, 0.0], [0.0, 0.0, 8.437269]], "positions": [[1.330875, 1.626625, -0.21094], [4.288375, 1.330875, 0.21094], [1.626625, 4.584125, -0.21094], [4.584125, 4.288375, 0.21094], [0.295738, 0.0, 2.109317], [2.661762, 2.9575, 2.109317], [1.626625, 1.330875, 4.429575], [4.584125, 1.626625, 4.007695], [1.330875, 4.288375, 4.429575], [4.288375, 4.584125, 4.007695], [-0.295738, 0.0, 6.327952], [3.253238, 2.9575, 6.327952], [0.0, 0.0, 0.0], [2.9575, 2.9575, 0.0], [0.0, 0.0, 4.218635], [2.9575, 2.9575, 4.218635], [2.9575, 0.0, 2.109317], [0.0, 2.9575, 2.109317], [2.9575, 0.0, 6.327952], [0.0, 2.9575, 6.327952]]}, "structure_after_relaxing_A": {"symbols": ["O", "O", "O", "O", "O", "O", "O", "O", "O", "O", "O", "O", "Zr", "Zr", "Zr", "Zr", "Ba", "Ba", "Ba", "Ba"], "cell": [[5.915, 0.0, 0.0], [0.0, 5.915, 0.0], [0.0, -0.000169, 8.438443]], "positions": [[1.390659, 1.566671, 8.438291], [4.348159, 1.39066, 0.000151], [1.566841, 4.524171, 8.438291], [4.524341, 4.34816, 0.000151], [0.000869, -4.2e-05, 2.109611], [2.956631, 2.957458, 2.109611], [1.566841, 1.390576, 4.219373], [4.524341, 1.566756, 4.21907], [1.390659, 4.348076, 4.219373], [4.348159, 4.524256, 4.21907], [5.914131, -0.000126, 6.328832], [2.958369, 2.957374, 6.328832], [-0.0, 0.0, -0.0], [2.9575, 2.9575, -0.0], [-0.0, -8.4e-05, 4.219221], [2.9575, 2.957416, 4.219221], [2.957507, -4.2e-05, 2.109611], [-7e-06, 2.957458, 2.109611], [2.957493, -0.000126, 6.328832], [7e-06, 2.957374, 6.328832]]}}], "superlattice": {"thicknesses_A": {"BaZrO₃": 23.2, "LaLuO₃": 27.2}, "atoms_held": [1, 3, 6, 8, 11, 14, 17, 20, 23, 26, 29, 31, 34, 36, 39, 42, 45, 48, 51, 53, 56, 59, 63, 66, 70, 73, 76, 79, 82, 85, 89, 92, 95, 98, 102, 105, 108, 111, 115, 118], "structure_before_relaxing_A": {"symbols": ["O", "O", "O", "O", "O", "O", "O", "O", "O", "O", "O", "O", "O", "O", "O", "O", "O", "O", "O", "O", "O", "O", "O", "O", "O", "O", "O", "O", "O", "O", "O", "O", "O", "Zr", "Zr", "Zr", "Zr", "Zr", "Zr", "Zr", "Zr", "Zr", "Zr", "Zr", "Ba", "Ba", "Ba", "Ba", "Ba", "Ba", "Ba", "Ba", "Ba", "Ba", "Ba", "O", "O", "O", "O", "O", "O", "O", "O", "O", "O", "O", "O", "O", "O", "O", "O", "O", "O", "O", "O", "O", "O", "O", "O", "O", "O", "O", "O", "O", "O", "O", "O", "O", "O", "O", "O", "O", "O", "O", "Lu", "Lu", "Lu", "Lu", "Lu", "Lu", "Lu", "Lu", "Lu", "Lu", "Lu", "Lu", "Lu", "La", "La", "La", "La", "La", "La", "La", "La", "La", "La", "La", "La", "La"], "cell": [[5.915, 0.0, 0.0], [0.0, 5.915, 0.0], [0.0, -0.000465, 50.399989]], "positions": [[1.390659, 1.566375, 50.399837], [1.390659, 1.566671, 8.438291], [1.390659, 1.566502, 16.876734], [4.348159, 1.390491, 8.438594], [4.348159, 1.390322, 16.877037], [1.566841, 4.523875, 50.399837], [1.566841, 4.524171, 8.438291], [1.566841, 4.524002, 16.876734], [4.524341, 4.347991, 8.438594], [4.524341, 4.347822, 16.877037], [0.000869, 5.914958, 2.109611], [0.000869, 5.914789, 10.548054], [0.000869, 5.91462, 18.986497], [2.956631, 2.957458, 2.109611], [2.956631, 2.957289, 10.548054], [2.956631, 2.95712, 18.986497], [1.566841, 1.390576, 4.219373], [1.566841, 1.390407, 12.657816], [1.566841, 1.390238, 21.096259], [4.524341, 1.566756, 4.21907], [4.524341, 1.566587, 12.657513], [4.524341, 1.566418, 21.095956], [1.390659, 4.348076, 4.219373], [1.390659, 4.347907, 12.657816], [1.390659, 4.347738, 21.096259], [4.348159, 4.524256, 4.21907], [4.348159, 4.524087, 12.657513], [4.348159, 4.523918, 21.095956], [5.914131, 5.914874, 6.328832], [5.914131, 5.914705, 14.767275], [2.958369, 2.957374, 6.328832], [2.958369, 2.957205, 14.767275], [2.958369, 2.957036, 23.205718], [0.0, -0.0, 0.0], [0.0, 5.914831, 8.438443], [0.0, 5.914662, 16.876886], [2.9575, 2.957331, 8.438443], [2.9575, 2.957162, 16.876886], [0.0, 5.914916, 4.219221], [0.0, 5.914747, 12.657664], [0.0, 5.914578, 21.096107], [2.9575, 2.957416, 4.219221], [2.9575, 2.957247, 12.657664], [2.9575, 2.957078, 21.096107], [2.957507, 5.914958, 2.109611], [2.957507, 5.914789, 10.548054], [2.957507, 5.91462, 18.986497], [5.914993, 2.957458, 2.109611], [5.914993, 2.957289, 10.548054], [5.914993, 2.95712, 18.986497], [2.957493, 5.914874, 6.328832], [2.957493, 5.914705, 14.767275], [7e-06, 2.957374, 6.328832], [7e-06, 2.957205, 14.767275], [7e-06, 2.957036, 23.205718], [1.164442, 1.79733, 24.766668], [1.164442, 1.79733, 33.134136], [1.164442, 1.79733, 41.501604], [4.121942, 1.15924, 25.828502], [4.121942, 1.15924, 34.19597], [4.121942, 1.15924, 42.563438], [4.121942, 1.159705, 0.530917], [1.793058, 4.75483, 24.766668], [1.793058, 4.75483, 33.134136], [1.793058, 4.75483, 41.501604], [4.750558, 4.11674, 25.828502], [4.750558, 4.11674, 34.19597], [4.750558, 4.11674, 42.563438], [4.750558, 4.117205, 0.530917], [0.707586, 0.288564, 27.389452], [0.707586, 0.288564, 35.75692], [0.707586, 0.288564, 44.124388], [2.249914, 3.246064, 27.389452], [2.249914, 3.246064, 35.75692], [2.249914, 3.246064, 44.124388], [1.164442, 1.79733, 30.012236], [1.164442, 1.79733, 38.379704], [1.164442, 1.79733, 46.747172], [4.121942, 1.15924, 28.950402], [4.121942, 1.15924, 37.31787], [4.121942, 1.15924, 45.685338], [1.793058, 4.75483, 30.012236], [1.793058, 4.75483, 38.379704], [1.793058, 4.75483, 46.747172], [4.750558, 4.11674, 28.950402], [4.750558, 4.11674, 37.31787], [4.750558, 4.11674, 45.685338], [5.207414, 5.625506, 23.205718], [5.207414, 5.625506, 31.573186], [5.207414, 5.625506, 39.940654], [5.207414, 5.625506, 48.308122], [3.665086, 2.668006, 31.573186], [3.665086, 2.668006, 39.940654], [3.665086, 2.668006, 48.308122], [0.0, 5.914535, 25.297585], [0.0, 5.914535, 33.665053], [0.0, 5.914535, 42.032521], [2.9575, 2.957035, 25.297585], [2.9575, 2.957035, 33.665053], [2.9575, 2.957035, 42.032521], [2.9575, 2.9575, 0.0], [0.0, 5.914535, 29.481319], [0.0, 5.914535, 37.848787], [0.0, 5.914535, 46.216255], [2.9575, 2.957035, 29.481319], [2.9575, 2.957035, 37.848787], [2.9575, 2.957035, 46.216255], [3.028921, 5.651436, 27.389452], [3.028921, 5.651436, 35.75692], [3.028921, 5.651436, 44.124388], [5.843579, 2.693936, 27.389452], [5.843579, 2.693936, 35.75692], [5.843579, 2.693936, 44.124388], [2.886079, 0.262634, 23.205718], [2.886079, 0.262634, 31.573186], [2.886079, 0.262634, 39.940654], [2.886079, 0.262634, 48.308122], [0.071421, 3.220134, 31.573186], [0.071421, 3.220134, 39.940654], [0.071421, 3.220134, 48.308122]]}, "structure_after_relaxing_A": {"symbols": ["O", "O", "O", "O", "O", "O", "O", "O", "O", "O", "O", "O", "O", "O", "O", "O", "O", "O", "O", "O", "O", "O", "O", "O", "O", "O", "O", "O", "O", "O", "O", "O", "O", "Zr", "Zr", "Zr", "Zr", "Zr", "Zr", "Zr", "Zr", "Zr", "Zr", "Zr", "Ba", "Ba", "Ba", "Ba", "Ba", "Ba", "Ba", "Ba", "Ba", "Ba", "Ba", "O", "O", "O", "O", "O", "O", "O", "O", "O", "O", "O", "O", "O", "O", "O", "O", "O", "O", "O", "O", "O", "O", "O", "O", "O", "O", "O", "O", "O", "O", "O", "O", "O", "O", "O", "O", "O", "O", "O", "Lu", "Lu", "Lu", "Lu", "Lu", "Lu", "Lu", "Lu", "Lu", "Lu", "Lu", "Lu", "Lu", "La", "La", "La", "La", "La", "La", "La", "La", "La", "La", "La", "La", "La"], "cell": [[5.915, 0.0, 0.0], [0.0, 5.915, 0.0], [0.0, -0.000465, 50.399989]], "positions": [[1.195744, 1.674174, 49.937254], [1.390659, 1.566671, 8.438291], [1.471566, 1.484155, 16.814214], [4.348159, 1.390491, 8.438594], [4.42945, 1.474858, 16.951918], [1.680998, 4.721198, 49.928211], [1.566841, 4.524171, 8.438291], [1.480879, 4.44117, 16.796378], [4.524341, 4.347991, 8.438594], [4.441832, 4.428645, 16.936873], [0.19548, 5.935111, 2.076586], [0.000869, 5.914789, 10.548054], [0.186084, 5.900792, 18.993153], [2.766077, 2.97598, 2.145114], [2.956631, 2.957289, 10.548054], [2.758113, 2.985598, 18.990543], [1.554342, 1.38419, 4.310495], [1.566841, 1.390407, 12.657816], [1.450263, 1.532564, 21.316828], [4.497196, 1.518164, 4.149882], [4.524341, 1.566587, 12.657513], [4.371649, 1.410604, 20.84671], [1.399199, 4.350652, 4.312773], [1.390659, 4.347907, 12.657816], [1.645428, 4.610509, 21.407108], [4.383339, 4.482576, 4.150787], [4.348159, 4.524087, 12.657513], [4.557641, 4.343438, 20.870277], [5.864104, 5.91507, 6.326975], [5.914131, 5.914705, 14.767275], [3.005479, 2.957314, 6.336586], [2.958369, 2.957205, 14.767275], [3.341332, 2.730357, 23.117029], [-0.071055, 0.015647, -0.033959], [0.0, 5.914831, 8.438443], [0.014478, 5.911566, 16.881486], [2.9575, 2.957331, 8.438443], [2.938111, 2.960909, 16.879349], [0.015271, 5.89887, 4.222767], [0.0, 5.914747, 12.657664], [-0.031578, 5.948161, 21.110355], [2.945192, 2.941613, 4.21209], [2.9575, 2.957247, 12.657664], [2.997371, 3.013261, 21.103464], [2.953313, 5.883977, 2.172006], [2.957507, 5.914789, 10.548054], [2.957403, 5.925176, 18.972409], [5.919127, 2.924007, 2.168642], [5.914993, 2.957289, 10.548054], [5.90256, 2.94532, 18.942424], [2.964202, 5.903948, 6.336893], [2.957493, 5.914705, 14.767275], [-0.005563, 2.946899, 6.336692], [7e-06, 2.957205, 14.767275], [0.048332, 3.071377, 23.185322], [1.334726, 1.667098, 24.859588], [1.164442, 1.79733, 33.134136], [1.169156, 1.79759, 41.495818], [4.221319, 1.186696, 25.752105], [4.121942, 1.15924, 34.19597], [4.134512, 1.178467, 42.573556], [4.136989, 1.10237, 0.15132], [1.937564, 4.8171, 24.799543], [1.793058, 4.75483, 33.134136], [1.786321, 4.754517, 41.493219], [4.796226, 4.114016, 25.806304], [4.750558, 4.11674, 34.19597], [4.736529, 4.137571, 42.579987], [4.82901, 4.123311, 0.145648], [0.730817, 0.26206, 27.399974], [0.707586, 0.288564, 35.75692], [0.723381, 0.302769, 44.120639], [2.265189, 3.262581, 27.383824], [2.249914, 3.246064, 35.75692], [2.235868, 3.259909, 44.116603], [1.17923, 1.790559, 30.005978], [1.164442, 1.79733, 38.379704], [1.169449, 1.802546, 46.772479], [4.14594, 1.174904, 28.901026], [4.121942, 1.15924, 37.31787], [4.137139, 1.173225, 45.683315], [1.784308, 4.73733, 30.037568], [1.793058, 4.75483, 38.379704], [1.809927, 4.773472, 46.757695], [4.756337, 4.120143, 28.933307], [4.750558, 4.11674, 37.31787], [4.757883, 4.126467, 45.709217], [5.359061, 5.892577, 23.136986], [5.20424, 5.626356, 31.570731], [5.207414, 5.625506, 39.940654], [5.292761, 5.69396, 48.311166], [3.671962, 2.663772, 31.568312], [3.665086, 2.668006, 39.940654], [3.61791, 2.69937, 48.266346], [0.082979, 5.879305, 25.303694], [0.0, 5.914535, 33.665053], [0.004469, 5.921154, 42.031606], [2.969695, 2.961235, 25.316176], [2.9575, 2.957035, 33.665053], [2.952482, 2.96415, 42.031699], [2.999101, 2.994374, -0.031205], [0.00948, 5.907221, 29.476217], [0.0, 5.914535, 37.848787], [0.028255, 5.923018, 46.203979], [2.968855, 2.965797, 29.473857], [2.9575, 2.957035, 37.848787], [2.937496, 2.96717, 46.203427], [3.062211, 5.674411, 27.325792], [3.028921, 5.651436, 35.75692], [3.045069, 5.661643, 44.129643], [5.858288, 2.676462, 27.38575], [5.843579, 2.693936, 35.75692], [5.828188, 2.70161, 44.12867], [2.925907, 0.271953, 23.216521], [2.884061, 0.262095, 31.573327], [2.886079, 0.262634, 39.940654], [2.897259, 0.280603, 48.339378], [0.081959, 3.219973, 31.565838], [0.071421, 3.220134, 39.940654], [0.029468, 3.213333, 48.336399]]}}, "run_times": ["r²SCAN relaxation of a strained layer in the DFT code, 4 runs (20 atoms): 60 to 114 s each on 16 vCPUs (AMD EPYC, Intel Xeon).", "r²SCAN bands and permittivity of a strained layer in the DFT code, 2 runs (20 atoms): 159 to 189 s each on 16 vCPUs (AMD EPYC, Intel Xeon).", "r²SCAN, HSE06, dielectric-dependent hybrid and spin–orbit levels of a strained layer in the DFT code, 2 runs (20 atoms): 180 to 235 s each on 16 vCPUs (AMD EPYC, Intel Xeon).", "r²SCAN relaxation of the superlattice (120 atoms): 785 s on 16 vCPUs (Intel Xeon)."]}